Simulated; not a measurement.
{"formula": "MoS2", "space_group": "R3m", "property": "Pockels effect", "method": {"name": "r²SCAN perturbation theory for χ⁽²⁾, the Raman tensors and the Born charges, and r²SCAN+rVV10 finite displacements for the vibrations at Γ, in a clamped cell at 0 K and at low optical frequency", "program": "The DFT code, with our own scripts for combining those by Veithen, Gonze and Ghosez's formula", "known_error": "In our tests on three crystals whose gaps in r²SCAN are under 1.5 eV, CdSe's r was 0.9 times the measured one, GaAs's 1.4 times, and CuCl's had the wrong sign."}, "notes": ["r is in Voigt's notation, with x along a and z along c. Symmetry gives the entries that aren't listed, and all change sign in the inverted crystal.", "Each largest value is over all polarisations of the light and directions of the field. The field's sense, which isn't given, is the one that makes r positive, and its parts' signs follow that.", "A field E changes the refractive index n by −n³rE/2."], "caution": "The crystal's structure or ground state is in some doubt; see the notes after the results.", "values": {"largest_r_pm_per_V": 1.47, "largest_n3r_pm_per_V": 21.2, "largest_n3r_over_the_permittivity_along_the_field_pm_per_V": 3.56, "of_the_largest_r": {"light_polarised": "along c", "field": "along c", "electrons_part_pm_per_V": 1.4, "ions_part_pm_per_V": 0.07, "clamped_permittivity_along_the_field": 5.94, "vibrations_that_give_most": [{"frequency_cm-1": 416, "part_pm_per_V": 0.05, "kinetic_energy": "100% on S"}, {"frequency_cm-1": 469, "part_pm_per_V": 0.02, "kinetic_energy": "60% on S and 40% on Mo"}]}, "r_pm_per_V": {"r33": 1.47, "r22": 0.15, "r51": 0.14, "r13": 0.06}, "electrons_parts_pm_per_V": {"r33": 1.4, "r22": 0.05, "r51": 0.14, "r13": 0.06}, "ions_parts_pm_per_V": {"r33": 0.07, "r22": 0.1, "r51": 0.0, "r13": 0.0}, "refractive_indices_for_light_polarised": {"across c": 3.85, "along c": 2.432}}, "measured": ["Measured: refractive index 4.12 (3-layer polytype, at 1520 nm, in the basal plane, s-SNOM imaging of waveguide modes).", "Measured: refractive index 4.6 (3-layer polytype, at 760 nm, in the basal plane, s-SNOM imaging of waveguide modes)."], "structure": {"cell": {"a": 3.175, "c": 18.585}, "sites": [["Mo", "3a", 0, 0, 0], ["S", "3a", 0, 0, 0.2497], ["S", "3a", 0, 0, 0.417]], "relaxed_in": "r²SCAN+rVV10", "starting_structure": "a measured one from the Crystallography Open Database"}, "ground_state": {"method": "r²SCAN+rVV10", "program": "dft", "energy_above_hull_meV_per_atom": 0, "magnetic_order": "none"}, "notes_on_the_results": {"notes": ["The electrons' response keeps r²SCAN's own gap, which is about 1.2 eV on its k-mesh, though a mesh can miss the band edges. The cell is clamped, as above its acoustic resonances, so the part that a piezoelectric strain adds is left out.", "The product n³r is largest for about the same light and field as r.", "The ratio of n³r to the clamped permittivity along the field is largest for about the same light and field as r.", "The remaining notes are on the crystal's structure and ground state.", "At its size, the gap in r²SCAN+rVV10 is typically 20 to 40% too narrow, by our tests, and can be under half the real one."]}, "run_times": {"this_property": ["r²SCAN DFPT Raman tensors and χ⁽²⁾ with their ground state (3 atoms, 7×7×7 k-mesh, 22×22×22 k-mesh for the field's response in a reduced basis): 55 min on 16 vCPUs (AMD EPYC).", "r²SCAN+rVV10 finite-difference Γ-point phonons with their ground state (3 atoms, 338 k-points): 97 s on 4 vCPUs (AMD EPYC).", "r²SCAN DFPT permittivity and Born charges with their ground state (3 atoms, 338 k-points, 2,704-point k-mesh for the field's response in a reduced basis): 88 s on 16 vCPUs (AMD EPYC).", "Together these used 15 vCPU-hours."]}}